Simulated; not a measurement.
{"formula": "HfMnAs2", "space_group": "P-6m2", "property": "relaxed structure and formation energy", "method": {"name": "r²SCAN", "program": "dft", "known_error": "On magnetic metals in our tests, it missed measured formation enthalpies by 0.08 eV per atom and volumes by 2% on average. Its competing phases and elements may have used any of our builds. Put on one zero, their energies agreed within 0.13 meV per atom in nine of ten, but about one magnetic run in fifty ended in another state."}, "notes": ["A learned potential took the relaxation's first steps, and DFT finished it. No distortion of lower symmetry was looked for, except any that an order of spins or orbitals brings, so the crystal may be unstable against one.", "The values with spin–orbit coupling rest on a further run, with no atom moved and the spins started along c. All the others leave it out.", "The hull is built from a list of measured and predicted phases of these elements, in the same method. Most of those were relaxed by a learned potential and then loosely by DFT, which in a few left the potential's cell as it was.", "In our tests the cohesive energies of 22 transition metals missed by 0.4 eV per atom on average, and a compound carries its elements' errors in proportion.", "The states at the Fermi level are averaged over about 0.1 eV.", "A label such as As1 counts that element's sites, in the structure's order.", "r²SCAN can give a metal moments that are too large, or that the real one lacks, and can choose the wrong order."], "structure": {"cell": {"a": 3.789, "c": 12.165}, "sites": [["Hf", "2g", 0, 0, 0.3655], ["Mn", "2h", "1/3", "2/3", 0.1235], ["As", "1a", 0, 0, 0], ["As", "1d", "1/3", "2/3", 0.5], ["As", "2i", "2/3", "1/3", 0.2365]], "relaxed_in": "r²SCAN", "before_relaxation": {"source": "a calculated one from the Open Quantum Materials Database", "space_group": "P-6m2", "cell": {"a": 3.778, "c": 11.732}, "sites": [["Hf", "2g", 0, 0, 0.3565], ["Mn", "2h", "1/3", "2/3", 0.1232], ["As", "1a", 0, 0, 0], ["As", "1d", "1/3", "2/3", 0.5], ["As", "2i", "2/3", "1/3", 0.2238]]}}, "values": {"formation_energy_eV_per_atom": -0.736, "energy_above_hull_meV_per_atom": 98, "cohesive_energy_eV_per_atom": 4.57, "band_gap_eV": 0.0, "states_at_fermi_level_per_eV_per_atom": 0.48, "unenhanced_sommerfeld_coefficient_mJ_per_K2_per_mol_of_atoms": 1.14, "density_g_per_cm3": 8.41, "volume_Å3_per_atom": 18.91, "magnetic_order": "antiferromagnetic", "kind_of_order_is_decided_in_this_method": true, "net_moment_μB_per_formula_unit": 0.0, "formation_energy_with_spin_orbit_eV_per_atom": -0.735, "band_gap_with_spin_orbit_eV": 0.0, "states_at_fermi_level_with_spin_orbit_per_eV_per_atom": 0.49, "dimensions_of_bonding": 3, "is_polar": false, "nearest_neighbours_Å": {"Mn–As": 2.58, "Hf–As": 2.69}, "neighbours": {"Hf": "6 As (3 at 2.69 and 3 at 2.73 Å), 7 Hf (1 at 3.27 and 6 at 3.79 Å) and 3 Mn at 3.67 Å [HfAs₆ octahedron]", "Mn": "6 As (3 at 2.58 and 3 at 2.65 Å) and 1 Mn at 3.00 Å [MnAs₆ octahedron, angles 87 to 94°]", "As1": "6 Mn at 2.65 Å", "As2": "6 Hf at 2.73 Å", "As3": "3 Mn at 2.58 Å and 3 Hf at 2.69 Å"}, "lowest_mixture_of_other_formulas": [{"formula": "HfAs", "space_group": "P6_3/mmc", "share_of_atoms": 0.5, "formation_energy_eV_per_atom": -1.151, "structure_is_from": "the Materials Project"}, {"formula": "MnAs", "space_group": "P6_3/mmc", "share_of_atoms": 0.5, "formation_energy_eV_per_atom": -0.446, "structure_is_from": "the Materials Project"}], "energy_above_that_mixture_meV_per_atom": 63}, "notes_on_the_results": {"notes": ["Through its 6 As, Hf shares a face with 1 Hf, edges with 6 Hf and 3 Mn, and corners with 6 Hf (Hf–As–Hf 133°) and 3 Mn. Through its 6 As, Mn shares a face with 1 Mn, edges with 3 Hf and 6 Mn, and corners with 3 Hf and 6 Mn (Mn–As–Mn 131°).", "The formation energy is relative to hcp Hf, antiferromagnetic δ-Mn (lower in r²SCAN than its usual form) and black As (not its usual form).", "The crystal lies 98 meV per atom above another structure of this formula, one from our own calculations in space group P-3m1. That structure has a formation energy of −0.834 eV per atom and 19.1 Å³ per atom, and is listed with 4 atoms in its primitive cell. On its own mesh of k-points, that structure's gap is zero in r²SCAN (a full calculation may find another magnetic order, and a gap that differs by about 1 eV)."]}, "run_times": {"relaxation_and_ground_state": ["The learned potential PET-OMat, first guess at the structure, which DFT may not use (8 atoms): 7 s on 4 vCPUs (AMD EPYC).", "r²SCAN single point, 7 runs (8 atoms, spin-polarised): from 11 s (72 k-points) to 28 s (784 k-points) on 4 vCPUs (AMD EPYC), summing to 2.3 min.", "r²SCAN single point, 13 runs (spin-polarised): from 11 s (8 atoms, 784 k-points) to 1.7 min (32 atoms, 144 k-points, light settings) on 16 vCPUs, summing to 9.5 min.", "r²SCAN relaxation, 6 runs (spin-polarised): from 12 s (8 atoms, 300 k-points, 4 steps) to 76 s (16 atoms, 392 k-points, 6 steps) on 16 vCPUs, summing to 4.0 min.", "r²SCAN single point with band energies (16 atoms, 392 k-points, bands at 90 k-points, spin-polarised): 1.8 min on 16 vCPUs (Intel Xeon).", "r²SCAN single point with density of states (16 atoms, 128 k-points, 1,024-point k-mesh for the density of states, spin-polarised): 47 s on 16 vCPUs (Intel Xeon).", "r²SCAN+SOC single point with density of states (16 atoms, 128 k-points, 1,024-point k-mesh for the density of states): 1.8 min on 16 vCPUs (Intel Xeon).", "Together these used 4.9 vCPU-hours."]}}